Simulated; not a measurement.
{"formula": "InSbSe", "space_group": "Cm", "property": "Pockels effect", "method": {"name": "r²SCAN perturbation theory for χ⁽²⁾, the Raman tensors and the Born charges, and r²SCAN+rVV10 finite displacements for the vibrations at Γ, in a clamped cell at 0 K and at low optical frequency", "program": "The DFT code, with our own scripts for combining those by Veithen, Gonze and Ghosez's formula", "known_error": "In our tests on three crystals whose gaps in r²SCAN are under 1.5 eV, CdSe's r was 0.9 times the measured one, GaAs's 1.4 times, and CuCl's had the wrong sign."}, "notes": ["r is in Voigt's notation, with x along a, y along b and z normal to both. Symmetry gives the entries that aren't listed, and all change sign in the inverted crystal.", "Each largest value is over all polarisations of the light and directions of the field. The field's sense, which isn't given, is the one that makes r positive, and its parts' signs follow that.", "A field E changes the refractive index n by −n³rE/2.", "The electrons' and the ions' parts are given for the six largest entries only.", "The values leave out spin–orbit coupling.", "The remaining notes are on the crystal's structure and ground state.", "The gap in r²SCAN+rVV10 is typically 20 to 30% too narrow, by our tests."], "values": {"largest_r_pm_per_V": 7.0, "largest_n3r_pm_per_V": 141, "largest_n3r_over_the_permittivity_along_the_field_pm_per_V": 16.9, "of_the_largest_r": {"light_polarised": "at θ = 44° from z and φ = 0° from x", "field": "at θ = 49° from z and φ = 0° from x", "electrons_part_pm_per_V": 3.26, "ions_part_pm_per_V": 3.74, "clamped_permittivity_along_the_field": 8.33, "vibrations_that_give_most": [{"frequency_cm-1": 129, "part_pm_per_V": 3.31, "kinetic_energy": "52% on Sb and 42% on Se"}]}, "r_pm_per_V": {"r33": -3.48, "r11": -3.14, "r13": -2.68, "r31": -2.66, "r51": -2.41, "r53": -1.48, "r42": 1.32, "r21": -0.8, "r23": 0.65, "r62": 0.08}, "electrons_parts_pm_per_V": {"r33": -2.14, "r11": 0.06, "r13": -1.39, "r31": -1.0, "r51": -1.5, "r53": -0.92}, "ions_parts_pm_per_V": {"r33": -1.35, "r11": -3.2, "r13": -1.29, "r31": -1.66, "r51": -0.92, "r53": -0.56}, "refractive_indices_for_light_polarised": {"at θ = 29° from z and φ = 180° from x": 2.605, "at θ = 61° from z and φ = 0° from x": 2.728, "along b": 2.977}}, "structure": {"cell": {"a": 15.952, "b": 4.063, "c": 6.801, "beta": 114.14}, "sites": [["In", "2a", 0, 0, 0], ["In", "2a", 0.4903, 0, 0.4518], ["Sb", "2a", 0.1882, 0, 0.2714], ["Sb", "2a", 0.6816, 0, 0.5589], ["Se", "2a", 0.4206, 0, 0.7426], ["Se", "2a", 0.8943, 0, 0.2162]], "relaxed_in": "r²SCAN+rVV10", "starting_structure": "a calculated one from the Alexandria database"}, "ground_state": {"method": "r²SCAN+rVV10", "program": "dft", "energy_above_hull_meV_per_atom": 29, "magnetic_order": "none"}, "notes_on_the_results": {"notes": ["The electrons' response keeps r²SCAN's own gap, which is about 1.3 eV on its k-mesh, though a mesh can miss the band edges. The cell is clamped, as above its acoustic resonances, so the part that a piezoelectric strain adds is left out.", "The product n³r is largest for about the same light and field as r.", "The ratio of n³r to the clamped permittivity along the field is largest for about the same light and field as r."]}, "run_times": {"this_property": ["r²SCAN DFPT Raman tensors and χ⁽²⁾ with their ground state (6 atoms, 48 k-points, 768-point k-mesh for the density and further k-points of its own for the field's response): 8.4 min on 16 vCPUs (AMD EPYC).", "r²SCAN+rVV10 finite-difference Γ-point phonons with their ground state (6 atoms, 80 k-points): 59 s on 16 vCPUs (AMD EPYC).", "r²SCAN DFPT permittivity and Born charges with their ground state (6 atoms, 80 k-points, 675-point k-mesh for the density and further k-points of its own for the field's response): 1.9 min on 16 vCPUs (AMD EPYC).", "Together these used 3.0 vCPU-hours."]}}